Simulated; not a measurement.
{"formula": "AgGaGeSe4", "space_group": "I-4", "property": "relaxed structure and formation energy", "method": {"name": "r²SCAN+rVV10", "program": "dft", "known_error": "On compounds with a large volume per atom in our tests, it missed measured formation enthalpies by 0.06 eV per atom and volumes by 1.7% on average. Its competing phases and elements may have used any of our builds. Put on one zero, their energies agreed within 0.13 meV per atom in nine of ten, but about one magnetic run in fifty ended in another state."}, "notes": ["A learned potential took the relaxation's first steps, and DFT finished it. No distortion of lower symmetry was looked for, except any that an order of spins or orbitals brings, so the crystal may be unstable against one.", "The hull is built from a list of measured and predicted phases of these elements, in the same method. Most of those were relaxed by a learned potential and then loosely by DFT, which in a few left the potential's cell as it was.", "In our tests the cohesive energies of 22 transition metals missed by 0.4 eV per atom on average, and a compound carries its elements' errors in proportion.", "r²SCAN+rVV10 puts Cu's and Ag's filled d levels too high, so such a compound's gap is typically 0.6 to 1.1 eV too narrow, and can close."], "structure": {"cell": {"a": 5.765, "c": 10.458}, "sites": [["Ag", "2a", 0, 0, 0], ["Ga", "2c", 0, 0.5, 0.25], ["Ge", "2b", 0, 0, 0.5], ["Se", "8g", 0.2207, 0.2409, 0.6383]], "relaxed_in": "r²SCAN+rVV10", "before_relaxation": {"source": "a calculated one, made by putting other elements into a structure from the Materials Project or the Crystallography Open Database and relaxing it with the learned potential PET-OMat", "space_group": "I-4", "cell": {"a": 5.888, "c": 10.674}, "sites": [["Ag", "2a", 0, 0, 0], ["Ga", "2c", 0, 0.5, 0.25], ["Ge", "2b", 0, 0, 0.5], ["Se", "8g", 0.2245, 0.2385, 0.6367]]}}, "values": {"formation_energy_eV_per_atom": -0.438, "energy_above_hull_meV_per_atom": 0, "cohesive_energy_eV_per_atom": 3.45, "band_gap_eV": 1.66, "gap_is_direct": true, "least_direct_gap_eV": 1.66, "density_g_per_cm3": 5.41, "volume_Å3_per_atom": 24.82, "magnetic_order": "none", "dimensions_of_bonding": 3, "is_polar": false, "nearest_neighbours_Å": {"Ge–Se": 2.37, "Ga–Se": 2.43, "Ag–Se": 2.63}, "neighbours": {"Ag": "4 Se at 2.63 Å [AgSe₄ tetrahedron]", "Ga": "4 Se at 2.43 Å [GaSe₄ tetrahedron, angles 103 to 122°]", "Ge": "4 Se at 2.37 Å [GeSe₄ tetrahedron, angles 105 to 112°]", "Se": "1 Ge at 2.37 Å, 1 Ga at 2.43 Å and 1 Ag at 2.63 Å"}, "shortest_distances_of_other_pairs_Å": {"Ag–Ga": 3.89, "Ga–Ge": 3.89}, "lowest_mixture_of_other_formulas": [{"formula": "AgGaSe2", "space_group": "I-42d", "share_of_atoms": 0.571, "formation_energy_eV_per_atom": -0.515, "structure_is_from": "the Materials Project"}, {"formula": "GeSe2", "space_group": "I-42d", "share_of_atoms": 0.429, "formation_energy_eV_per_atom": -0.301, "structure_is_from": "the Materials Project"}], "energy_above_that_mixture_meV_per_atom": -15}, "measured": ["Measured on Ag0.5Ga0.5Ge0.5Se2 (alloy, I-42d): band gap 2.01 eV (UV-Vis diffuse reflectance).", "Measured on Ag0.5Ga0.5Ge0.5Se2 (alloy, I-42d): band gap 1.85 eV (optical absorption).", "Measured on AgGaGeSe4 (tetragonal, I-42d): density 5.389 g/cm³ (calculated from X-ray cell)."], "notes_on_the_results": {"notes": ["Through its 4 Se, Ag shares corners with 4 Ga and 4 Ge. Through its 4 Se, Ga shares corners with 4 Ag and 4 Ge. Through its 4 Se, Ge shares corners with 4 Ag and 4 Ga.", "The formation energy is relative to fcc Ag, α-Ga, diamond Ge and trigonal Se.", "Another structure of this formula, one from Alexandria in space group I-4 too but with its atoms arranged differently, lies 9 meV per atom above the crystal.", "The relaxed crystal is itself among the listed phases, one from our own calculations.", "No moments survive from a start with parallel spins.", "The band gap is direct, at Γ. The valence bands are as high at a point near k = (0.06, 0.63, 0), to within 0.01 eV. Here k is in the reciprocal axes of the conventional cell."]}, "run_times": {"relaxation_and_ground_state": ["The learned potential PET-MAD, first guess at the structure, which DFT may not use (7 atoms): 12 s on 4 vCPUs (Intel Xeon).", "r²SCAN+rVV10 single point, 2 runs (7 atoms): 12 s (4×4×4 k-mesh, spin-polarised) and 14 s (245 k-points) on 4 vCPUs (AMD EPYC).", "r²SCAN+rVV10 relaxation (7 atoms, 4×4×4 k-mesh, 6 steps): 16 s on 4 vCPUs (AMD EPYC).", "r²SCAN+rVV10 single point with band energies, 3 runs (7 atoms, 4×4×4 k-mesh): from 11 s (bands at 13 k-points) to 24 s (bands at 62 k-points) on 4 vCPUs (AMD EPYC), summing to 46 s.", "Together these used 6.7 vCPU-minutes."]}}